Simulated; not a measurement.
{"formula": "MgCo2O4", "space_group": "Fd-3m", "property": "dielectric response", "method": {"name": "r²SCAN+U (U = 2.3 eV on Co) perturbation theory, at 0 K", "program": "dft", "known_error": "In our tests against measurements, in r²SCAN without a U, electronic permittivities over 5, in transition metals' compounds, were typically 16% too high (12 crystals), and static ones under 20 in those compounds were 13% off (10, mostly measured at room temperature)."}, "notes": ["The indices and the reflectance, at normal incidence, hold well below the gap and above the vibrations, and the polarisability is by Clausius and Mossotti's relation.", "Tensors have x along a and y in the plane of a and b, and a Born tensor is that of the atom at its site's listed position, with a row for each direction of the field.", "The listed frequencies are harmonic, at Γ and transverse, with each degenerate set given once. Stability away from Γ wasn't calculated.", "The remaining notes are on the crystal's structure and ground state.", "In a compound of low-spin Fe, Co or Ni without moments, the gap in r²SCAN+U can be too wide as well as too narrow."], "structure": {"origin_choice": 2, "cell": {"a": 8.088}, "sites": [["Mg", "8a", 0.125, 0.125, 0.125], ["Co", "16d", 0.5, 0.5, 0.5], ["O", "32e", 0.2637, 0.2637, 0.2637]], "relaxed_in": "r²SCAN+U (U = 2.3 eV on Co)", "starting_structure": "a calculated one from the Materials Project"}, "values": {"static_permittivity": 8.39, "electronic_permittivity": 5.2, "ionic_permittivity": 3.2, "refractive_index": 2.28, "principal_refractive_indices": [2.279, 2.279, 2.279], "birefringence": 0.0, "reflectance_below_the_gap": 0.152, "electronic_polarisability_Å3_per_formula_unit": 9.21, "static_permittivity_tensor": [[8.39, 0, 0], [0, 8.39, 0], [0, 0, 8.39]], "electronic_permittivity_tensor": [[5.2, 0, 0], [0, 5.2, 0], [0, 0, 5.2]], "born_charges_e": [{"site": "Mg", "mean": 2.22}, {"site": "Co", "mean": 2.37, "tensor": [[2.37, 0.76, 0.76], [0.76, 2.37, 0.76], [0.76, 0.76, 2.37]]}, {"site": "O", "mean": -1.74, "tensor": [[-1.74, 0.18, 0.18], [0.18, -1.74, 0.18], [0.18, 0.18, -1.74]]}], "infrared_active_frequencies_cm-1": [283, 435, 553, 691], "permittivity_that_each_adds": [0.45, 0.54, 1.73, 0.47], "other_optical_frequencies_cm-1": [242, 309, 373, 459, 481, 495, 524, 527, 564, 657, 683, 727], "highest_polar_longitudinal_frequency_cm-1": 748}, "ground_state": {"method": "r²SCAN+U", "program": "dft", "energy_above_hull_meV_per_atom": 0, "magnetic_order": "none"}, "notes_on_the_results": {"notes": ["Of the 3.20 that the ions add to the mean permittivity, 1.73 comes from the vibration at 553 cm⁻¹ (kinetic energy 71% O and 29% Co), 0.54 from that at 435 cm⁻¹ (64% Co and 35% Mg) and 0.47 from that at 691 cm⁻¹ (81% O and 13% Co). The lowest vibration that adds 0.1 or more is at 283 cm⁻¹ (46% Mg, 38% Co and 17% O), and adds 0.45. The polar vibrations' mean frequency, weighted by what each adds and taken over inverse squares, is 460 cm⁻¹.", "The lowest optical vibration's kinetic energy is 74% Co and 26% O, and the highest one's 100% O.", "The structure's symmetry forbids piezoelectricity."]}, "run_times": {"this_property": ["r²SCAN+U DFPT Γ-point phonons, permittivity and Born charges with their ground state (14 atoms, 5×5×5 k-mesh, further k-points of its own for the field's response): 27 s on 16 vCPUs (AMD EPYC)."]}}